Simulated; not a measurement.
{"formula": "Cs2NpBr4F2", "space_group": "C2/m", "property": "magnetic ground state among collinear orders", "method": {"name": "r²SCAN+rVV10", "program": "dft", "known_error": "On compounds of Ce, Yb and the actinides in our tests, it told rightly whether a magnet has a net moment or is an antiferromagnet in 29 of 41, and gave moments to 30 of 43 that have no magnetic order."}, "notes": ["The moments are spins alone, and a site's is that within a sphere whose radius is about 0.4 of its atom's shortest bond.", "The values with spin–orbit coupling rest on a further run, with no atom moved and the spins started along c. All the others leave it out. A small change in an actinide's spin doesn't show that the coupling matters little.", "A partly filled 5f shell has several states in r²SCAN, and a calculation can end in one that is up to 0.1 eV per atom above the lowest, with another gap and another ranking of the magnetic orders.", "The moments on neptunium are the spins alone, without the orbital moment, which opposes the spin and is usually as large or larger. The real moments on neptunium, and their order, may be quite different, or they may vanish.", "r²SCAN puts the filled 5f levels of neptunium too high and the empty ones too low, so the real gap may be much wider than r²SCAN's, as it was by 1.5 to 2 eV in our tests of three dioxides.", "With spin–orbit coupling a gap in r²SCAN+rVV10 is usually too narrow, so it needn't be nearer the real one than the gap without."], "caution": "Some of these results are doubtful; see the notes after them.", "values": {"magnetic_order": "ferromagnetic", "kind_of_order_is_decided_in_this_method": false, "net_moment_μB_per_formula_unit": 3.0, "magnetisation_T": 0.12, "site_moments_μB": {"Np": 2.51}, "with_spin_orbit": {"sizes_of_spin_moments_μB": {"Np": 2.39}, "net_spin_moment_μB_per_formula_unit": 2.87}, "without_it_on_the_same_k_points": {"sizes_of_spin_moments_μB": {"Np": 2.51}, "net_spin_moment_μB_per_formula_unit": 3.0}, "list_of_orders": null}, "structure": {"cell": {"a": 12.286, "b": 7.949, "c": 6.092, "beta": 102.36}, "sites": [["Cs", "4i", 0.3315, 0, 0.6717], ["Np", "2a", 0, 0, 0], ["Br", "8j", 0.1017, 0.2543, 0.7958], ["F", "4i", 0.1373, 0, 0.2698]], "relaxed_in": "r²SCAN+rVV10", "starting_structure": "a calculated one from the Alexandria database"}, "ground_state": {"method": "r²SCAN+rVV10", "program": "dft", "energy_above_hull_meV_per_atom": 41}, "notes_on_the_results": {"notes": ["The magnetic order is undecided, since the lowest states are too close to rank with confidence. One of them has opposed spins and no net moment, and the values are for another.", "This is the lowest state found from ten collinear starts. With the full k-points, and relaxed only where that promised a gain, the best other state lies within 0.1 meV per Np of it.", "The rougher runs and the final ones disagree by far more than their k-points explain, so they probably reached different fillings of the orbitals. So the differences from parallel spins in rougher runs aren't couplings of the spins, and the order is in doubt.", "A run with spin–orbit coupling can settle in several states, so it was started both afresh and from the saved density of a run without the coupling. The start from the density gives the values with the coupling, since it ended 165 meV per Np atom below the fresh start, which had a gap of 1.43 eV. These starts can't rule out a still lower state. Each run that read the density was on the DFT code, and its time includes a repeat of the run that saved it."]}}